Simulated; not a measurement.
{"fragment": "SiBrI2", "formula": "SiBrI2", "face": "ScSi(010)", "about": "Part of a network of reactions for the thermal atomic layer deposition of ScSi on itself. The slab was cut from the crystal at rev-vdW-DF2's lattice (a = 3.975, b = 9.870, c = 3.658 Å), and is 7.6 Å thick, with its lowest 50% of atoms held and Sc and Si outermost. In rev-vdW-DF2 it had the lowest surface energy of 26 endings of 9 low-index faces that aren't polar, each in its smallest cell, at chemical potentials midway between those of the film's equilibria with its two neighbouring solids. In rev-vdW-DF2's tests of this slab with Cl, CO and an adatom, a finer k-mesh than the energies' moved an energy of adsorption by up to 0.01 eV (0.6%), a wider cell (where the site was the same) by 0.007 eV (0.3%), and more held layers by 0.02 eV (1.1%), where the percentages are of those energies' mean size. Its low work function can bring the program's warning of density in the vacuum, but 7.5 Å more vacuum moved the energies of HN(CH₃)₂, CH₃ and Br by at most 0.001 eV (0.1% of their binding).", "method": "Plane-wave PAW DFT. rev-vdW-DF2 made the structures and vibrations, from starts that learned potentials proposed, and r²SCAN+rVV10, optB88-vdW and RPBE are single points on those structures. optB88-vdW is close kin to rev-vdW-DF2, so their agreement shows little, and RPBE has no dispersion, so it binds large fragments too weakly. A star marks what is adsorbed. Each fragment is alone in its cell on a clean face, where a film that grows is crowded and rough. Energies are electronic, with no zero-point energy unless they say so. The slab is Sc32Si32, with its lowest 32 atoms held, in a cell of 1.16 nm² by 25 Å, with a dipole correction. Its k-mesh is 2×2 shifted for structures and 3×3 for energies, which are extrapolated from a Gaussian smearing of 0.2 eV. Each energy had a search for lower electronic states. rev-vdW-DF2's also tested for a magnet, and the other methods have spin only where it found one. Free molecules and solids were relaxed in rev-vdW-DF2 too, in cells and meshes of their own, and each method has one cutoff for them and the slab. Atoms count as bonded within 1.22 times the sum of their covalent radii plus 0.1 Å, and hollows of different stacking aren't told apart. Wavenumbers are with the slab held still, so by the reduced mass the stretch of a bond to one of its atoms is too low, by up to about half where that atom is much the lighter.", "search": "The learned potential PET-MAD relaxed 112 starts, which were made by docking it at random sites. It then tried 64 changes to the lowest. Another learned potential relaxed 144 more starts. DFT relaxed 5 of the proposed structures.", "known_errors": ["Against 9 binding energies of H, O and small molecules on Ru, Rh and Ir, derived from measurements, the mean absolute error was 0.33 eV (29% of the mean size) in rev-vdW-DF2, 0.49 (43%) in r²SCAN+rVV10, 0.33 (29%) in optB88-vdW and 0.29 (25%) in RPBE. In rev-vdW-DF2, all of them were too strong. RPBE's error is mostly that of NH₃ and two alkanes, which it binds too weakly or not at all. In rev-vdW-DF2, 7 differences between them of over 0.2 eV (0.61 on average) were 25% off, and 100% had the right sign. So rev-vdW-DF2 missed our pass mark (0.2 eV and 25%, with differences under 50% off and 85% right in sign). Trends between faces are barely tested. No measured case had a halogen, a precursor or a large ligand, or was on Mo or a compound.", "A random 75 early fragments were searched again, about three times as hard and from another seed. In rev-vdW-DF2 that found a state over 0.1 eV lower (3% of a mean formation energy) in 6 of them, by at most 0.8 eV. The larger ones among them had had about 50 to 65 starts on PET-MAD, where later ones have 112."], "first_starts_that_became_something_else_on_PET-MAD": {"Br* + 2 I* + Si*": 95}, "formation_energy_eV": {"reaction": "HBr(g) + SiH4(g) + 2 HI(g) → SiBrI2* + 3.5 H2(g)", "rev-vdW-DF2": -5.04, "r²SCAN+rVV10": -5.09, "optB88-vdW": -5.22, "RPBE": -3.78, "range": "1.44 eV, 30% of their mean size (0.18 eV without RPBE)", "signs": "agree"}, "in_rev-vdW-DF2": {"bonded": "Si to 1 Sc; I to 1 Sc; I to 2 Sc", "bonds_to_the_slab_Å": {"Si2–Sc(s)": [2.71], "I3–Sc(s)": [2.92], "I4–Sc(s)": [3.03, 3.11]}, "own_bonds_Å": {"Br1–Si2": 2.31, "Si2–I3": 2.77, "Si2–I4": 2.81}, "bader_charge_e": -1.07, "bader_charges_e": {"Br1": -0.64, "Si2": 0.61, "I3": -0.51, "I4": -0.53}, "work_function_eV": {"clean": 2.93, "with_it": 4.05}, "d_band_centre_of_the_bonded_atoms_when_clean_eV": 1.38, "largest_move_of_a_slab_atom_Å": 0.12, "wavenumbers_cm-1": "18 29 33 40 59 70 82 87 91 153 201 336", "poses_and_their_eV_above_it_on_the_structures_mesh": [["Si to 1 Sc; I to 1 Sc; I to 2 Sc", 0.0], ["Br to 1 Sc; Si to 1 Sc; I to 2 Sc", 0.01], ["Br to 1 Sc; I to 1 Sc; I to 2 Sc", 0.17]], "structure_Å": "Br1 0.00 0.00 4.37; Si2 0.80 0.72 2.32; I3 1.81 3.20 3.01; I4 3.33 -0.47 2.60; Sc(s) -0.67 0.84 0.04; Sc(s) 1.78 3.53 0.11; Sc(s) 2.27 -1.79 0.09; Sc(s) 4.67 0.80 0.09"}, "doubts": ["Some of these results are doubtful; see the notes after them."], "notes_on_the_results": {"doubts": ["In DFT 1 of its 5 starts didn't stay whole, and the lowest of those became SiBr* + 2 I*, so this minimum may be a high and short-lived one, whose energy is no guide to how strongly the face binds it."]}, "run_times": ["a search for a fragment's poses with the learned potential PET-MAD (68 atoms): 366 s on 16 vCPUs (AMD EPYC).", "relaxations with a learned potential, and not DFT (68 atoms): 22 s on one shared H100.", "rev-vdW-DF2 relaxation of a slab, 6 runs (64 to 68 atoms): 46 to 228 s each on 16 vCPUs (AMD EPYC, Intel Xeon).", "rev-vdW-DF2 single point on a slab, with a search for lower electronic states, 4 runs (64 to 68 atoms): 26 to 353 s each on 16 vCPUs (AMD EPYC, Intel Xeon).", "r²SCAN+rVV10 single point on a slab, with a search for lower electronic states, 2 runs (64 to 68 atoms): 99 to 123 s each on 16 vCPUs (AMD EPYC).", "optB88-vdW single point on a slab, with a search for lower electronic states, 2 runs (64 to 68 atoms): 34 to 158 s each on 16 vCPUs (AMD EPYC, Intel Xeon).", "RPBE single point on a slab, with a search for lower electronic states, 2 runs (64 to 68 atoms): 24 to 48 s each on 16 vCPUs (AMD EPYC, Intel Xeon).", "rev-vdW-DF2 force constants of an adsorbate by finite differences in the DFT code (68 atoms): 604 s on 16 vCPUs (Intel Xeon)."]}